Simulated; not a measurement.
{"material": "amorphous SiO₂/largely crystalline HfO₂ with an oxide layer of 75% Be and 25% Ti", "family": "dipole layers between amorphous silica and largely crystalline hafnia", "design": {"dopant": "Ti", "codopant": "Be", "share": 75}, "added_cations_1e14_per_cm2": {"Be": 5.44, "Ti": 1.81}, "method": "Learned potentials made this structure. NEP89 quenched the two films, and PET-MAD relaxed them, and then, with every mass set to 25 u, melted the middle of the stack at 5000 K, held it at 3200 K for 4.5 ps, cooled it to 1400 K in 9 ps and then to 100 K, and relaxed it. r²SCAN at 500 eV (PAW, Γ point, dipole correction) then relaxed it for up to 12 steps, towards 0.12 eV/Å. Atoms tagged 0 stayed where the potentials put them, and those tagged 2 moved as one body. The undoped stacks' and crystalline oxides' values were calculated beforehand in the DFT code, with the same PAW files. A threshold shift is the vacuum step of a blank, which is the same stack with a layer of HfO₂, less this stack's.", "check_against_measurements": "This method missed its check: for six elements, differences between mean shifts were 0.32 V off, where 0.25 was allowed and predicting no change gives 0.44. That supports a large change's direction, and not its size. The other quantities are unchecked. No measured shift was compared for Be. Measured with Ti alone, in other stacks: about +0.25 V for 1 nm of its oxide (Maeng et al., Applied Physics Letters 96, 082905, 2010).", "limits": "There is no silicon channel, gate metal or fixed charge, and the layer was put at the interface by hand. The potentials have no explicit long-range electrostatics. PET-MAD's energies favour large dipoles more than r²SCAN's do, so it probably exaggerates differences between layers. The slab's free faces can set its gap. The melt's height is fixed by an assumed volume for each oxide, which the added thickness mostly repeats.", "note": "This is one small glass. Its step scatters from glass to glass by 0.6 to 1.2 V, depending on the layer, so only the mean of many is a prediction. A state's shares are as the DFT code divides it among the atoms, and another division would give other shares.", "zero_of_the_shifts": "The blank only adds HfO₂ to HfO₂, which should shift nothing, yet its vacuum step lies 0.26 ± 0.05 V from that of the stack with no layer, for an unknown cause. So the zero of these shifts is unsure by about that much, and those from the blank were mostly more negative than the measured ones.", "threshold_shift_of_all_cells_V": {"mean": 0.125, "standard_error": 0.074, "cells": 128, "mean_from_the_stack_with_no_layer": 0.389}, "r2SCAN": {"vacuum_step_hafnia_less_silica_eV": -0.777, "slab_gap_eV": 3.442, "highest_filled_state_shares": {"Si": 0.0, "O": 0.95, "Hf": 0.04, "Be": 0.0, "Ti": 0.0}, "lowest_empty_state_shares": {"Si": 0.01, "O": 0.21, "Hf": 0.02, "Be": 0.0, "Ti": 0.75}, "threshold_shift_V": -1.305, "largest_force_left_eV_per_angstrom": 0.118, "dopants": {"Be": {"effective_coordination_number": 3.42, "oxygen_bond_angstrom": 1.597, "share_of_its_oxygens_on_Si": 0.5, "share_of_its_oxygens_on_Hf": 0.5}, "Ti": {"effective_coordination_number": 4.27, "oxygen_bond_angstrom": 1.862, "share_of_its_oxygens_on_Si": 0.5, "share_of_its_oxygens_on_Hf": 0.38}}, "Si_O_Si_bridges": 37, "oxygens_on_one_Si": 21, "O_O_bonds": 0}, "structure_from_the_learned_potentials": {"cell_angstrom": [10.5, 10.5, 28.0], "elements": "Si Si Si O O Si O Si O O O O O Si O Si O Si O O O Si O O Si O O O O O Si Si Si O Si Si O Si O O O O Si O Si O O O O O Si Si O O O Si Si O O O Si O O Si O O O O O O O O Hf O O O Hf O O O O O O O O O O O Hf Hf O O O O Hf O Hf Hf Hf Hf Hf O O O O Hf O Hf O Hf Hf O O O O Hf O O Hf O Hf Hf Hf O O Hf Hf O Hf Hf O O O O Hf O O O O O O O O O O O Be Be Be O Be Be O O Ti O O O Be Ti O O", "tags": "100000100111101010100010000011111100110000011010001111111110111101101000122212212212222111111221112121211212122211211122211221112212212111221221111111111111111111", "positions_angstrom": [[3.531, 6.567, 11.962], [4.351, 6.326, 8.887], [2.448, 8.462, 8.038], [2.838, 4.144, 6.198], [7.627, 9.33, 5.34], [5.653, 1.527, 7.788], [5.137, 0.763, 9.102], [7.677, 0.293, 6.035], [6.146, 0.677, 6.468], [9.708, 8.069, 12.854], [2.988, 5.175, 12.711], [3.827, 6.238, 10.403], [7.278, 8.363, 11.684], [7.079, 5.138, 6.14], [9.074, 10.361, 11.911], [1.261, 4.443, 6.448], [1.833, 3.959, 10.598], [0.442, 7.311, 6.389], [5.88, 9.583, 13.493], [1.574, 8.473, 6.655], [0.241, 3.421, 5.647], [9.214, 2.897, 5.963], [8.77, 2.441, 12.087], [8.537, 1.519, 5.304], [8.112, 7.9, 5.97], [5.745, 7.101, 8.729], [7.882, 7.853, 7.591], [10.353, 6.924, 7.84], [9.656, 3.997, 10.014], [8.131, 10.254, 15.241], [0.067, 7.535, 9.35], [8.847, 8.8, 11.669], [9.14, 5.363, 10.74], [0.193, 6.076, 10.179], [7.291, 6.694, 8.58], [4.309, 4.074, 6.877], [2.387, 7.937, 18.082], [8.8, 1.738, 18.297], [3.362, 9.729, 8.386], [4.557, 2.524, 7.189], [8.149, 4.062, 5.579], [8.451, 0.153, 7.453], [8.473, 1.536, 8.321], [9.494, 8.379, 10.195], [4.097, 10.26, 9.791], [7.405, 5.312, 7.732], [1.429, 8.366, 9.311], [3.285, 7.091, 7.952], [7.002, 2.208, 8.391], [9.685, 7.836, 5.536], [5.724, 8.683, 12.165], [9.497, 1.298, 11.269], [8.018, 6.23, 9.955], [1.727, 10.265, 12.93], [0.61, 1.463, 11.281], [0.733, 2.681, 15.214], [2.009, 0.94, 11.863], [9.069, 1.176, 9.732], [2.821, 2.282, 12.508], [4.376, 4.826, 8.311], [8.916, 9.195, 16.336], [2.286, 7.586, 12.112], [9.94, 1.962, 14.523], [0.695, 4.432, 9.637], [0.984, 4.418, 8.068], [2.944, 0.477, 10.636], [8.745, 4.668, 15.402], [9.368, 2.627, 7.561], [0.493, 3.286, 16.75], [7.318, 6.586, 5.406], [1.026, 5.926, 5.81], [5.529, 4.662, 5.951], [1.237, 9.764, 18.342], [3.789, 6.405, 20.873], [6.276, 1.159, 22.632], [3.789, 9.905, 20.875], [6.061, 2.676, 18.374], [6.319, 6.406, 20.676], [1.072, 6.401, 20.697], [2.544, 5.509, 15.604], [6.275, 4.657, 22.63], [3.477, 1.151, 22.693], [2.005, 1.653, 15.376], [8.716, 8.153, 22.696], [1.031, 4.652, 22.653], [6.276, 8.162, 22.626], [9.046, 2.898, 20.881], [9.062, 5.433, 12.289], [6.326, 10.02, 18.335], [1.261, 8.395, 13.523], [7.917, 6.119, 17.965], [10.48, 4.621, 19.042], [3.183, 10.142, 17.353], [6.318, 9.912, 20.672], [2.328, 6.402, 22.276], [10.198, 1.414, 19.044], [1.166, 6.47, 18.664], [6.634, 4.044, 14.914], [10.163, 1.15, 21.176], [9.228, 4.821, 17.348], [7.569, 9.903, 22.26], [5.211, 4.594, 19.031], [1.073, 9.903, 20.695], [3.625, 2.702, 17.54], [6.188, 1.12, 16.843], [2.328, 2.901, 22.276], [7.513, 2.279, 14.49], [10.16, 4.65, 21.178], [10.472, 9.575, 16.769], [7.569, 6.403, 22.263], [2.328, 9.902, 22.277], [9.045, 9.901, 20.879], [0.239, 6.187, 16.91], [5.373, 8.238, 18.951], [6.32, 2.901, 20.673], [1.516, 3.023, 18.568], [4.627, 1.016, 14.581], [8.158, 3.281, 18.257], [7.568, 2.9, 22.262], [3.476, 8.152, 22.692], [4.907, 4.655, 21.157], [3.904, 4.619, 16.817], [3.714, 8.368, 16.598], [1.073, 2.897, 20.694], [3.791, 2.904, 20.877], [6.095, 6.368, 18.522], [8.878, 6.341, 14.135], [0.662, 6.385, 14.247], [4.906, 8.156, 21.154], [4.908, 1.155, 21.156], [2.456, 8.289, 15.096], [1.032, 8.154, 22.653], [8.715, 4.65, 22.694], [8.862, 7.795, 15.498], [10.162, 8.153, 21.178], [6.065, 4.121, 16.805], [4.71, 6.519, 17.009], [0.079, 8.164, 19.119], [1.032, 1.154, 22.653], [8.718, 1.149, 22.695], [4.89, 1.063, 19.032], [9.046, 6.402, 20.884], [3.475, 4.654, 22.691], [7.501, 1.096, 19.039], [6.951, 5.732, 14.016], [2.49, 4.872, 18.348], [8.781, 2.399, 13.557], [1.965, 5.168, 14.103], [2.464, 3.812, 11.974], [4.875, 7.31, 12.514], [8.667, 1.29, 15.382], [1.186, 6.253, 15.707], [5.561, 9.229, 16.309], [4.923, 9.305, 10.833], [3.426, 2.246, 14.392], [4.477, 3.732, 14.855], [1.342, 3.746, 14.146], [2.108, 1.143, 18.81], [3.51, 1.087, 18.057], [6.14, 0.023, 15.155], [7.975, 9.181, 17.668], [9.05, 1.393, 16.805]]}, "structure_after_r2SCAN": {"cell_angstrom": [10.5, 10.5, 28.0], "elements": "Si Si Si O O Si O Si O O O O O Si O Si O Si O O O Si O O Si O O O O O Si Si Si O Si Si O Si O O O O Si O Si O O O O O Si Si O O O Si Si O O O Si O O Si O O O O O O O O Hf O O O Hf O O O O O O O O O O O Hf Hf O O O O Hf O Hf Hf Hf Hf Hf O O O O Hf O Hf O Hf Hf O O O O Hf O O Hf O Hf Hf Hf O O Hf Hf O Hf Hf O O O O Hf O O O O O O O O O O O Be Be Be O Be Be O O Ti O O O Be Ti O O", "tags": "100000100111101010100010000011111100110000011010001111111110111101101000122212212212222111111221112121211212122211211122211221112212212111221221111111111111111111", "positions_angstrom": [[3.483, 6.664, 11.915], [4.351, 6.326, 8.887], [2.448, 8.462, 8.038], [2.838, 4.144, 6.198], [7.627, 9.33, 5.34], [5.653, 1.527, 7.788], [5.113, 0.797, 9.102], [7.677, 0.293, 6.035], [6.146, 0.677, 6.468], [9.639, 8.106, 12.673], [2.9, 5.332, 12.681], [3.811, 6.265, 10.386], [7.206, 8.457, 11.546], [7.079, 5.138, 6.14], [9.024, 10.425, 11.878], [1.261, 4.443, 6.448], [1.718, 4.035, 10.673], [0.442, 7.311, 6.389], [5.864, 9.695, 13.381], [1.574, 8.473, 6.655], [0.241, 3.421, 5.647], [9.214, 2.897, 5.963], [8.577, 2.5, 11.886], [8.537, 1.519, 5.304], [8.112, 7.9, 5.97], [5.745, 7.101, 8.729], [7.882, 7.853, 7.591], [10.353, 6.924, 7.84], [9.596, 4.047, 9.935], [8.092, 10.483, 15.058], [0.039, 7.573, 9.332], [8.773, 8.887, 11.536], [9.102, 5.381, 10.722], [0.136, 6.133, 10.19], [7.291, 6.694, 8.58], [4.309, 4.074, 6.877], [2.335, 8.166, 17.949], [8.687, 2.002, 18.082], [3.362, 9.729, 8.386], [4.557, 2.524, 7.189], [8.149, 4.062, 5.579], [8.451, 0.153, 7.453], [8.473, 1.536, 8.321], [9.434, 8.475, 10.071], [4.028, 10.334, 9.772], [7.405, 5.312, 7.732], [1.419, 8.371, 9.302], [3.285, 7.091, 7.952], [7.002, 2.208, 8.391], [9.685, 7.836, 5.536], [5.669, 8.763, 12.092], [9.441, 1.356, 11.228], [7.985, 6.271, 9.973], [1.685, 10.359, 12.858], [0.535, 1.597, 11.328], [0.612, 2.916, 14.938], [1.964, 1.055, 11.82], [9.139, 1.135, 9.678], [2.78, 2.364, 12.469], [4.376, 4.826, 8.311], [8.858, 9.426, 16.154], [2.267, 7.73, 12.016], [9.809, 2.197, 14.28], [0.652, 4.472, 9.632], [0.984, 4.418, 8.068], [2.856, 0.592, 10.556], [8.632, 4.855, 15.226], [9.368, 2.627, 7.561], [0.402, 3.565, 16.459], [7.318, 6.586, 5.406], [1.026, 5.926, 5.81], [5.529, 4.662, 5.951], [1.167, 9.981, 18.157], [3.67, 6.638, 20.648], [6.157, 1.392, 22.407], [3.67, 10.138, 20.649], [5.976, 2.916, 18.176], [6.199, 6.639, 20.45], [0.952, 6.634, 20.471], [2.401, 5.585, 15.438], [6.156, 4.89, 22.404], [3.357, 1.384, 22.467], [1.859, 1.886, 15.15], [8.597, 8.386, 22.47], [0.911, 4.885, 22.427], [6.157, 8.395, 22.4], [8.926, 3.131, 20.655], [8.996, 5.393, 12.271], [6.244, 10.246, 18.148], [1.175, 8.501, 13.392], [7.797, 6.368, 17.735], [10.364, 4.85, 18.819], [3.09, 10.374, 17.129], [6.199, 10.145, 20.446], [2.208, 6.635, 22.05], [10.092, 1.701, 18.819], [1.091, 6.696, 18.459], [6.525, 4.266, 14.725], [10.044, 1.383, 20.95], [9.127, 5.081, 17.145], [7.45, 10.136, 22.035], [5.08, 4.82, 18.804], [0.953, 10.136, 20.469], [3.509, 2.882, 17.253], [6.126, 1.324, 16.633], [2.208, 3.134, 22.05], [7.38, 2.495, 14.294], [10.041, 4.883, 20.953], [10.401, 9.836, 16.583], [7.449, 6.636, 22.037], [2.208, 10.136, 22.051], [8.926, 10.134, 20.653], [0.152, 6.438, 16.716], [5.248, 8.464, 18.725], [6.201, 3.134, 20.447], [1.37, 3.234, 18.326], [4.538, 1.081, 14.442], [8.041, 3.541, 18.059], [7.449, 3.132, 22.036], [3.357, 8.385, 22.466], [4.788, 4.888, 20.931], [3.799, 4.805, 16.644], [3.642, 8.583, 16.451], [0.954, 3.13, 20.468], [3.672, 3.137, 20.651], [5.979, 6.596, 18.304], [8.771, 6.526, 13.988], [0.577, 6.519, 14.085], [4.787, 8.389, 20.929], [4.789, 1.388, 20.93], [2.31, 8.339, 15.012], [0.912, 8.387, 22.427], [8.595, 4.882, 22.468], [8.82, 8.028, 15.319], [10.042, 8.386, 20.952], [5.968, 4.351, 16.613], [4.583, 6.722, 16.804], [-0.016, 8.388, 18.894], [0.913, 1.387, 22.427], [8.599, 1.382, 22.469], [4.787, 1.297, 18.803], [8.927, 6.635, 20.658], [3.356, 4.887, 22.465], [7.41, 1.341, 18.836], [6.846, 5.993, 13.883], [2.379, 5.061, 18.169], [8.618, 2.618, 13.347], [1.833, 5.363, 13.944], [2.155, 3.913, 12.158], [4.834, 7.396, 12.47], [8.57, 1.53, 15.177], [1.133, 6.485, 15.537], [5.505, 9.409, 16.16], [4.819, 9.367, 10.805], [3.407, 2.365, 14.307], [4.425, 3.888, 14.66], [1.192, 3.932, 13.766], [2.007, 1.375, 18.6], [3.406, 1.311, 17.841], [6.097, 0.197, 15.011], [7.902, 9.428, 17.478], [8.95, 1.698, 16.588]]}, "run_times": ["melt and quench of 2 cells with the learned potential PET-MAD, 64 runs (162 atoms): 3,351 to 7,059 s each on 4 vCPUs (AMD EPYC).", "r²SCAN relaxation, 128 runs (162 atoms): 124 to 1,234 s each on 16 vCPUs (AMD EPYC, Intel Xeon).", "HSE06 single point, 4 runs (162 atoms): 381 to 1,154 s each on 16 vCPUs (AMD EPYC, Intel Xeon)."]}